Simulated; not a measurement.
{"material": "amorphous Si₇₉N₁₁B₁₀ at 2.330 g/cm³", "nominal_atomic_percent": {"B": 10.0, "N": 11.0, "Si": 79.0}, "how_its_cells_were_made": "Learned potentials (NEPs) cooled 6 melts of about 100 atoms (starting temperature 2800 to 3500 K) at 6.4 to 490 K/ps, at the stated density. Of several coolings of each, the amorphous one of lowest energy was annealed by the learned potential PET-MAD. The amorphous ones were 6 from NEP89. VASP, in r²SCAN+rVV10 without spin, then relaxed each glass's atoms at 0 K. Springs hindered gas molecules from forming while it was hot. The density is an input. So fast a quench leaves far more dangling bonds than a real film has, and the composition may really crystallise or unmix.", "cell": "Number 6 of 6. One cell's values scatter about the glass's.", "atoms_in_the_cell": {"B": 10, "N": 12, "Si": 81}, "structure": {"method": "A learned potential's quench, last relaxed in r²SCAN+rVV10 by our DFT code.", "cubic_cell_side_angstrom": 12.205, "positions_angstrom": {"B": [[1.33, 3.76, 10.79], [2.41, 11.86, 6.66], [4.92, 0.87, 4.8], [2.46, 5.3, 8.79], [1.06, 8.92, 6.18], [2.02, 5.43, 10.46], [10.09, 10.44, 10.63], [7.18, 8.33, 2.22], [9.87, 11.79, 3.75], [11.38, 10.48, 7.27]], "N": [[10.66, 1.84, 1.51], [2.47, 6.09, 7.65], [9.63, 11.65, 9.94], [0.41, 9.85, 7.24], [5.9, 8.91, 2.12], [8.43, 9.0, 2.45], [10.03, 9.21, 9.86], [8.65, 9.41, 5.28], [2.57, 8.67, 6.33], [9.46, 3.64, 6.97], [6.4, 11.55, 1.08], [6.93, 11.07, 3.71]], "Si": [[5.27, 11.24, 8.22], [10.85, 7.66, 10.2], [3.18, 6.58, 2.65], [4.39, 5.21, 1.25], [3.61, 10.4, 3.08], [10.69, 10.65, 0.38], [0.91, 10.7, 0.42], [6.75, 5.98, 1.81], [9.89, 0.22, 1.84], [10.84, 4.04, 8.07], [7.44, 0.69, 1.63], [8.7, 6.99, 7.68], [4.16, 8.54, 1.84], [10.34, 4.77, 3.7], [0.98, 7.33, 10.46], [8.08, 0.19, 10.39], [1.53, 11.25, 2.65], [10.54, 4.81, 0.09], [1.64, 10.75, 8.16], [8.61, 7.66, 5.38], [9.04, 1.11, 4.81], [4.65, 2.37, 9.76], [3.84, 8.33, 11.49], [7.78, 1.97, 11.93], [4.37, 0.01, 10.28], [3.86, 1.97, 3.37], [4.03, 2.88, 1.08], [1.83, 2.42, 0.03], [1.58, 5.49, 6.2], [8.94, 0.33, 6.98], [7.28, 6.98, 11.87], [6.08, 5.34, 10.62], [6.8, 0.66, 4.0], [6.87, 5.67, 8.34], [10.31, 3.11, 5.43], [4.52, 3.86, 4.63], [9.62, 6.96, 12.06], [0.78, 0.46, 9.16], [7.68, 3.93, 6.93], [6.05, 2.45, 7.88], [6.3, 11.26, 11.58], [6.88, 4.29, 4.66], [8.25, 4.3, 2.68], [5.52, 7.42, 7.57], [5.09, 7.49, 5.3], [3.79, 9.42, 5.28], [3.17, 7.72, 7.69], [11.62, 3.96, 10.36], [0.36, 3.35, 6.54], [6.12, 8.95, 11.1], [10.89, 6.4, 8.18], [0.15, 2.39, 1.78], [9.4, 3.0, 1.0], [6.89, 6.63, 4.17], [3.86, 5.99, 11.25], [4.4, 2.22, 6.26], [2.46, 8.94, 9.55], [1.47, 8.37, 0.23], [10.66, 12.04, 8.52], [8.49, 10.3, 3.77], [2.01, 0.22, 11.2], [2.53, 3.35, 9.25], [3.45, 5.88, 4.81], [2.05, 1.78, 7.34], [9.41, 10.29, 6.59], [5.83, 10.65, 2.45], [1.52, 1.31, 3.39], [5.8, 3.16, 11.6], [11.26, 11.24, 5.02], [1.0, 6.8, 1.96], [10.62, 6.84, 4.64], [11.99, 4.72, 1.94], [9.94, 8.69, 1.53], [8.82, 9.12, 8.55], [7.09, 0.47, 8.31], [0.57, 9.71, 4.26], [6.41, 9.24, 8.77], [11.63, 8.12, 3.03], [1.02, 0.3, 5.44], [12.17, 7.14, 6.31], [4.29, 11.57, 6.04]]}}, "density": {"method": "It's an input.", "g_per_cm3": 2.33}, "pressure": {"method": "The static pressure at that density, in r²SCAN+rVV10 by our DFT code.", "known_error": "It was within 1.5 GPa of VASP's in 19 films. It depends on the quench, and isn't a prediction of a deposited film's stress.", "gpa": -1.9}, "thermal_conductivity": {"method": "Calculated by the harmonic theory of Allen and Feldman, in r²SCAN+rVV10 without spin, by our plane-wave PAW DFT code. That relaxed the cell's atoms again at its volume, to 0.003 eV/Å, and found its force constants by perturbation theory, at 500 eV and the k-point (¼, ¼, ¼). They were interpolated to 4×4×4 wavevectors. The long-ranged forces of the Born charges are left out in this cell, where the filled and empty levels at that k-point, which may be a defect's, lie within 0.5 eV, and the levels there are smeared by 0.05 eV. A mode's diffusivity sums its couplings to the others by the heat flux, and we gave that sum's delta function a Gaussian's standard deviation of 1.2 meV, which is four spacings of the lower half of the modes. The modes have Bose–Einstein statistics, and the structure is frozen at every temperature. Anharmonicity, the long free paths of sound waves, any electrons' heat and a film's interfaces are left out.", "known_error": "It failed its check, and can read far too low. For 17 films of silicon nitride, silicon and carbon at room temperature, it gave a median 0.7 of the measured value, and 0.4 to 1.0 for eight in ten. It told them apart no better than one constant does. Hydrogenated silicon came out at a third of the measured value, and a bulk diamond-like carbon at under a tenth. Three carbon films read 0.8 to 1.5 at room temperature, and 0.4 to 0.9 at 100 K.", "cautions": ["Some of these results are doubtful; see the notes after them."], "at_300_k_w_per_m_k": 0.817, "along_x_y_and_z_at_300_k_w_per_m_k": [0.91, 0.713, 0.828], "by_temperature_w_per_m_k": {"100 K": 0.475, "150 K": 0.636, "200 K": 0.728, "250 K": 0.783, "300 K": 0.817, "400 K": 0.855, "500 K": 0.874, "600 K": 0.885}, "notes_on_the_results": {"cautions": ["In this cell, halving or doubling the Gaussian changes the value at 300 K by 11%.", "In this cell, halving or doubling the Gaussian changes the value at 100 K by 19%."]}}, "run_times": ["r²SCAN+rVV10 relaxation, perturbation theory and Allen–Feldman sums in our DFT code (103 atoms): 735 s on 16 vCPUs (AMD EPYC)."]}